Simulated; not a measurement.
{"material": "amorphous La₀.₈Ti₀.₂O₁.₆ on 4H-SiC", "family": "amorphous insulators on GaN and silicon carbide", "design": {"channel": "4H-SiC", "host": "La", "guest": "Ti", "share": 0.2, "nitrogen": 0}, "what": "one cell of amorphous La₀.₈Ti₀.₂O₁.₆", "formula": "La28Ti7O56", "method": "Quenched from the melt with the learned potential PET-MAD, which also gave the vibrations, and relaxed with its cell in r²SCAN (our DFT code). The gap with vibrations is from one snapshot, so its difference from the gap at rest is noisy. A gap is at Γ. It passes over one filled level for every 20 anions, and up to as many empty ones that are spread over fewer than ten atoms. The optical permittivity is from r²SCAN in VASP.", "check_against_measurements": {"summary": "Barriers for holes were compared with 18 photoemission values from three groups, mostly of simple oxides on GaN. A change of insulator within one group's values was 0.63 eV off, against 1.03 eV for predicting no change, but among the metal oxides alone it was hardly better than predicting no change. Barriers for electrons failed the same check (1.6 eV off, no better than no change), and oxynitrides, the interface's own dipole and the other properties are unchecked.", "properties": {"barrier for holes": {"bar": "missed, with an error in a change of 0.63 eV, where 0.5 was allowed and predicting no change gives 1.03", "least_change_taken_as_resolved": "0.65 eV"}}, "failed": {"barrier for electrons": "an error in a change of 1.63 eV, against a bar of 0.50 and 1.60 for predicting no change"}}, "known_limit": "Against 12 measured cases on GaN and SiC, ten of this method's conduction edges were within about 0.8 eV, as often high as low. MgO's was about 3 eV too low, and that of an oxide of Al and Ti 1.5 eV too high. So a change in the barrier for electrons between insulators was no better than predicting none.", "caveats": ["By our own rule, a cell is partly crystallised if its cations' strongest Bragg peak is over half a perfect crystal's. Glassy ones have 0.15 to 0.4 of it, and some lie between.", "The hybrid's gaps of these glasses can miss those of real films by about 2 eV either way. Silica's is 9.9 eV against a measured 8.9 (Afanas'ev and Stesmans, 2000), and MgO's barriers on GaN are 2.3 eV for holes and 0.1 for electrons, against a measured 1.2 and 2.8 (Supardan and colleagues, 2019)."], "quench_ps": 14.1, "partly_crystallised": true, "density_g_cm3": 5.903, "optical_permittivity_zz": 4.301, "gap_ev": {"r2scan": 3.899, "hse06": 5.008, "dielectric_dependent_pbe0": 5.604, "dielectric_dependent_pbe0_with_vibrations": 5.267}, "cations": {"La": {"anions_around": 6.893, "median_bond_angstrom": 2.475}, "Ti": {"anions_around": 4.714, "median_bond_angstrom": 1.861}}, "largest_force_left_ev_angstrom": 0.059, "structure_from_learned_potential": {"lattice_angstrom": [[11.276, 0.0, 0.0], [0.0, 11.276, 0.0], [0.0, 0.0, 11.276]], "sites_fractional": [["La", 0.0373, 0.5705, 0.7232], ["La", 0.6906, 0.566, 0.7137], ["O", 0.0712, 0.7008, 0.8877], ["O", 0.1556, 0.3644, 0.2825], ["La", 0.8763, 0.3186, 0.9672], ["O", 0.1225, 0.8574, 0.0653], ["Ti", 0.4006, 0.5883, 0.7645], ["O", 0.3403, 0.3923, 0.0835], ["La", 0.4848, 0.0596, 0.4271], ["Ti", 0.6644, 0.7126, 0.4501], ["O", 0.8569, 0.6588, 0.7642], ["O", 0.6258, 0.8646, 0.0396], ["La", 0.2051, 0.3895, 0.4992], ["Ti", 0.7507, 0.2786, 0.708], ["O", 0.3929, 0.9064, 0.5321], ["O", 0.2648, 0.1104, 0.6989], ["O", 0.7002, 0.3947, 0.3401], ["La", 0.7907, 0.9135, 0.2106], ["O", 0.1874, 0.7848, 0.4295], ["O", 0.4156, 0.9718, 0.867], ["Ti", 0.994, 0.1744, 0.3297], ["O", 0.5047, 0.4639, 0.802], ["O", 0.7342, 0.9205, 0.7445], ["O", 0.7642, 0.6573, 0.0236], ["O", 0.8484, 0.1601, 0.7983], ["O", 0.0512, 0.7516, 0.6306], ["O", 0.5581, 0.6801, 0.5934], ["O", 0.3363, 0.5139, 0.3749], ["O", 0.6473, 0.3714, 0.6082], ["O", 0.5718, 0.1506, 0.0479], ["La", 0.2561, 0.7896, 0.9264], ["La", 0.7121, 0.5536, 0.2073], ["Ti", 0.2933, 0.0774, 0.8626], ["La", 0.5315, 0.8726, 0.6913], ["O", 0.7114, 0.3791, 0.079], ["La", 0.0423, 0.0458, 0.0235], ["O", 0.6365, 0.2463, 0.8255], ["O", 0.8621, 0.0769, 0.3471], ["O", 0.3396, 0.7481, 0.7154], ["Ti", 0.0495, 0.4614, 0.2084], ["O", 0.6145, 0.016, 0.2645], ["La", 0.2056, 0.375, 0.9172], ["La", 0.3479, 0.5821, 0.1786], ["O", 0.0354, 0.5172, 0.511], ["O", 0.2951, 0.5731, 0.8831], ["O", 0.0672, 0.2209, 0.9082], ["O", 0.0991, 0.0995, 0.231], ["O", 0.6567, 0.8715, 0.4923], ["La", 0.459, 0.2528, 0.69], ["La", 0.9281, 0.8464, 0.7851], ["O", 0.9808, 0.8301, 0.2577], ["O", 0.922, 0.5428, 0.2759], ["O", 0.3601, 0.2393, 0.8724], ["O", 0.7591, 0.7397, 0.3124], ["O", 0.1364, 0.3763, 0.7124], ["O", 0.3477, 0.0324, 0.2767], ["O", 0.3462, 0.5197, 0.6266], ["La", 0.5263, 0.3497, 0.9841], ["O", 0.0272, 0.439, 0.0482], ["O", 0.5517, 0.6977, 0.8393], ["La", 0.7888, 0.0246, 0.5578], ["La", 0.516, 0.4095, 0.4272], ["Ti", 0.6164, 0.7098, 0.9899], ["La", 0.2961, 0.2256, 0.2101], ["O", 0.8405, 0.4025, 0.7621], ["O", 0.8399, 0.2279, 0.5767], ["O", 0.3488, 0.7905, 0.129], ["O", 0.9238, 0.3032, 0.2646], ["O", 0.1365, 0.5998, 0.1883], ["La", 0.9783, 0.7103, 0.0682], ["O", 0.4953, 0.2616, 0.2816], ["La", 0.1919, 0.8906, 0.2522], ["O", 0.5884, 0.0995, 0.6116], ["La", 0.8643, 0.4039, 0.4592], ["O", 0.2683, 0.0874, 0.0324], ["O", 0.7792, 0.6098, 0.5123], ["O", 0.5396, 0.5968, 0.0792], ["O", 0.5514, 0.6294, 0.359], ["La", 0.1925, 0.9084, 0.6168], ["La", 0.7103, 0.0521, 0.9147], ["La", 0.0398, 0.185, 0.6957], ["La", 0.3664, 0.6881, 0.4921], ["O", 0.988, 0.9925, 0.6255], ["La", 0.4635, 0.9811, 0.1065], ["O", 0.1575, 0.9655, 0.8423], ["O", 0.0573, 0.2283, 0.4705], ["O", 0.8368, 0.1381, 0.0637], ["O", 0.8861, 0.9018, 0.9926], ["La", 0.6981, 0.2139, 0.2187], ["O", 0.3814, 0.2629, 0.4995], ["La", 0.9843, 0.7033, 0.4236]]}, "structure_after_r2scan": {"lattice_angstrom": [[11.261, -0.112, -0.248], [-0.112, 11.195, -0.201], [-0.248, -0.201, 11.435]], "sites_fractional": [["La", 0.0249, 0.5655, 0.717], ["La", 0.6894, 0.5634, 0.7097], ["O", 0.0875, 0.6904, 0.88], ["O", 0.1429, 0.363, 0.2797], ["La", 0.8706, 0.3254, 0.9548], ["O", 0.1259, 0.8623, 0.0591], ["Ti", 0.4056, 0.5891, 0.7696], ["O", 0.3436, 0.3979, 0.0918], ["La", 0.4888, 0.0521, 0.4257], ["Ti", 0.6569, 0.7116, 0.4528], ["O", 0.8533, 0.6534, 0.7976], ["O", 0.619, 0.8725, 0.0328], ["La", 0.2045, 0.3857, 0.5017], ["Ti", 0.7439, 0.2706, 0.6964], ["O", 0.3872, 0.9088, 0.5358], ["O", 0.2564, 0.1136, 0.7011], ["O", 0.6987, 0.3981, 0.3359], ["La", 0.7921, 0.8989, 0.2052], ["O", 0.1771, 0.7884, 0.4335], ["O", 0.4112, 0.9797, 0.8663], ["Ti", 0.993, 0.1493, 0.3443], ["O", 0.5095, 0.463, 0.7982], ["O", 0.7346, 0.9114, 0.7379], ["O", 0.7692, 0.6869, 0.0556], ["O", 0.8424, 0.1531, 0.7824], ["O", 0.039, 0.7497, 0.631], ["O", 0.5528, 0.6752, 0.5872], ["O", 0.3363, 0.5095, 0.3784], ["O", 0.6379, 0.3671, 0.604], ["O", 0.575, 0.1533, 0.0404], ["La", 0.2615, 0.7933, 0.9251], ["La", 0.7188, 0.557, 0.2111], ["Ti", 0.2906, 0.0844, 0.8645], ["La", 0.5287, 0.8745, 0.6904], ["O", 0.7164, 0.3871, 0.0769], ["La", 0.0436, 0.0534, 0.0244], ["O", 0.6472, 0.2598, 0.8287], ["O", 0.8802, 0.0322, 0.3621], ["O", 0.3427, 0.7469, 0.719], ["Ti", 0.0632, 0.4787, 0.2057], ["O", 0.6202, 0.0183, 0.2615], ["La", 0.2051, 0.3857, 0.9223], ["La", 0.368, 0.5922, 0.1837], ["O", 0.0381, 0.5156, 0.5079], ["O", 0.3146, 0.5768, 0.8931], ["O", 0.062, 0.2305, 0.9097], ["O", 0.0963, 0.0904, 0.235], ["O", 0.6359, 0.872, 0.4914], ["La", 0.4538, 0.253, 0.6887], ["La", 0.9282, 0.8477, 0.7835], ["O", 0.9799, 0.8119, 0.2395], ["O", 0.9292, 0.5345, 0.275], ["O", 0.3582, 0.2498, 0.8706], ["O", 0.7655, 0.7446, 0.3318], ["O", 0.1345, 0.3816, 0.7174], ["O", 0.3472, 0.0301, 0.2763], ["O", 0.3403, 0.5171, 0.6318], ["La", 0.5258, 0.3554, 0.9802], ["O", 0.0242, 0.4534, 0.0472], ["O", 0.5604, 0.6962, 0.8365], ["La", 0.7887, 0.0153, 0.5581], ["La", 0.518, 0.4072, 0.4249], ["Ti", 0.6218, 0.7154, 0.9899], ["La", 0.295, 0.2297, 0.2169], ["O", 0.8452, 0.3981, 0.7418], ["O", 0.8293, 0.2202, 0.5628], ["O", 0.3546, 0.793, 0.1274], ["O", 0.9014, 0.2664, 0.2924], ["O", 0.1525, 0.6142, 0.193], ["La", 0.9843, 0.7061, 0.0498], ["O", 0.4951, 0.2527, 0.2812], ["La", 0.1903, 0.8808, 0.2504], ["O", 0.5908, 0.1042, 0.6232], ["La", 0.8661, 0.3952, 0.4574], ["O", 0.271, 0.104, 0.0323], ["O", 0.7754, 0.6122, 0.5197], ["O", 0.5481, 0.6008, 0.0732], ["O", 0.551, 0.6279, 0.347], ["La", 0.1878, 0.9125, 0.6197], ["La", 0.7105, 0.0539, 0.9083], ["La", 0.0364, 0.1892, 0.6977], ["La", 0.3523, 0.6822, 0.5015], ["O", 0.9875, 0.9903, 0.6271], ["La", 0.4631, 0.9909, 0.1073], ["O", 0.1553, 0.9702, 0.8436], ["O", 0.0641, 0.2176, 0.4799], ["O", 0.8402, 0.1498, 0.0515], ["O", 0.8873, 0.91, 0.9809], ["La", 0.6989, 0.2159, 0.2107], ["O", 0.3809, 0.2599, 0.4958], ["La", 0.9775, 0.7041, 0.4213]]}, "run_times": ["r²SCAN and HSE06 on the channel's crystal in our DFT code (8 atoms): 8 s on 16 vCPUs (Intel Xeon).", "melt, quench and vibrations of the glass with PET-MAD, 6 runs (91 atoms): 893 to 1,368 s each on 4 vCPUs (AMD EPYC, Intel Xeon).", "r²SCAN relaxation of the glass in our DFT code, 6 runs (91 atoms): 183 to 804 s each on 16 vCPUs (AMD EPYC, Intel Xeon).", "levels of the glass in our DFT code, once with HSE06 and twice with dielectric-dependent PBE0, 6 runs (91 atoms): 216 to 385 s each on 16 vCPUs (AMD EPYC).", "melt and quench of the insulator on the channel with PET-MAD, 10 runs (271 atoms): 1,094 to 1,405 s each on 16 vCPUs (AMD EPYC).", "r²SCAN relaxation of the stack in our DFT code, 10 runs (367 atoms): 263 to 639 s each on 16 vCPUs (AMD EPYC, Intel Xeon)."]}